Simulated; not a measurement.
{"formula": "Na2Ag3OsO6", "space_group": "C2/m", "property": "effective masses", "method": {"name": "r²SCAN without spin–orbit coupling or phonons, as the bare bands' conductivity masses, averaged over each edge's carriers at 300 K", "program": "The DFT code and BoltzTraP2 26.3.1", "known_error": "We have no test on magnets, whose masses depend strongly on the functional."}, "notes": ["A carrier's mass is the harmonic mean over directions.", "The distance to the next band is the least at one k-point, among the states within 0.1 eV of the edge.", "The moments are held in their order, which a real crystal may have lost at 300 K. Another order, even of nearly the same energy, can halve or double a heavy mass.", "The remaining notes are on the crystal's structure and ground state.", "With spin–orbit coupling a gap in r²SCAN is usually too narrow, so it needn't be nearer the real one than the gap without.", "The magnetic orders were compared without spin–orbit coupling, which is strong on Os, and can change which is lowest.", "r²SCAN can choose the wrong magnetic order, or give one to a crystal that really has none."], "caution": "Some of these results are doubtful; see the notes after them.", "values": {"electron_mass_mₑ": 1.0, "electron_masses_by_direction_mₑ": {"normal to the ab plane": 0.49, "along a": 1.4, "along b": 5.2}, "electron_density_of_states_mass_mₑ": 2.8, "effective_density_of_conduction_states_at_300_K_per_cm3": 1.2e+20, "distance_to_the_next_conduction_band_of_its_spin_eV": 0.01, "hole_mass_mₑ": 0.92, "hole_masses_by_direction_mₑ": {"at 3° from c": 0.33, "at 3° from the normal to the bc plane": 5.2, "along b": 17}, "hole_density_of_states_mass_mₑ": 2.7, "effective_density_of_valence_states_at_300_K_per_cm3": 1.1e+20, "distance_to_the_next_valence_band_of_its_spin_eV": 0.6}, "structure": {"cell": {"a": 5.62, "b": 9.691, "c": 6.525, "beta": 107.83}, "sites": [["Na", "4g", 0, 0.1665, 0], ["Ag", "2c", 0, 0, 0.5], ["Ag", "4h", 0, 0.349, 0.5], ["Os", "2b", 0, 0.5, 0], ["O", "4i", 0.1642, 0, 0.8281], ["O", "8j", 0.0769, 0.361, 0.8288]], "relaxed_in": "r²SCAN", "starting_structure": "a calculated one from the Alexandria database"}, "ground_state": {"method": "r²SCAN", "program": "dft", "energy_above_hull_meV_per_atom": 10, "magnetic_order": "antiferromagnetic"}, "notes_on_the_results": {"notes": ["Spin–orbit coupling, which is left out, takes much of r²SCAN's gap, so the real masses may be far from these, and even several times lighter.", "The gap of these bands, 0.14 eV, is well under HSE06's, 1.13, but HSE06 can overstate the gaps of such compounds, so either may be the nearer.", "The real crystal may be a metal, without these band edges.", "The magnetic cell is twice as large as the crystal's primitive cell. That folds the bands, so the next band can be the same one, brought from another wavevector.", "The remaining notes are on the crystal's structure and ground state.", "Without a U, the gap in r²SCAN of a compound with moments on an open d shell can be several times too narrow."]}, "run_times": {"this_property": ["r²SCAN single point with band energies, 6 runs (24 atoms, 288 k-points, spin-polarised): from 89 s (bands at 55 k-points) to 3.8 min (bands at 165 k-points) on 16 vCPUs (Intel Xeon), summing to 16 min.", "BoltzTraP2, band interpolation and Boltzmann transport (24 atoms, 10 bands, 746 irreducible k-points): 34 s on 4 vCPUs (AMD EPYC).", "Together these used 4.2 vCPU-hours."]}}